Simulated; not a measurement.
{"formula": "Na2CrCl6", "space_group": "P2_1/c", "property": "band gap", "method": {"name": "HSE06, without phonons or spin–orbit coupling", "program": "dft", "known_error": "In our tests on 44 magnetic insulators of 3d metals, HSE06 missed the measured gap, mostly an edge of absorption, by 0.7 eV on average, and was usually too wide."}, "notes": ["HSE06 can hold up moments and open a false gap in a compound that is really a metal, as many with one d electron or a mixed valence are.", "The remaining notes are on the crystal's structure and ground state.", "r²SCAN+U can choose the wrong magnetic order, or give one to a crystal that really has none."], "values": {"band_gap_eV": 1.28, "gap_type": "direct", "valence_top_at": "Γ", "conduction_bottom_at": "Γ", "least_direct_gap_eV": 1.28, "sizes_of_the_largest_moments_within_atomic_spheres_μB": {"Cr": 2.07}}, "structure": {"cell": {"a": 6.56, "b": 6.883, "c": 10.868, "beta": 122.08}, "sites": [["Na", "4e", 0.3156, 0.1063, 0.7774], ["Cr", "2a", 0, 0, 0], ["Cl", "4e", 0.1002, 0.0244, 0.2364], ["Cl", "4e", 0.2138, 0.7176, 0.0547], ["Cl", "4e", 0.3451, 0.1793, 0.0596]], "relaxed_in": "r²SCAN+U (U = 1 eV on Cr)", "starting_structure": "a calculated one from the Alexandria database"}, "ground_state": {"method": "r²SCAN+U", "program": "dft", "energy_above_hull_meV_per_atom": 76, "band_gap_eV": 0.22, "magnetic_order": "ferromagnetic"}, "notes_on_the_results": {"notes": ["Both edges belong to the majority spin."]}, "run_times": {"this_property": ["HSE06 single point with band energies, 2 runs (18 atoms, 24 k-points, spin-polarised): 92 s (bands at 7 k-points) and 98 s (bands at 5 k-points) on 16 vCPUs (Intel Xeon)."]}}